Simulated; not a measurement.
{"what": "The passage of one C atom through monolayer 1H-MoS₂ with O in place of one S of the upper face.", "series": ["Non-metal atoms through monolayer 1H-MoS₂ with O in place of one S of the upper face (the atom changes)", "C atoms through openings in monolayer 1H-MoS₂ (the opening changes)", "C atoms through sheets with O in place of one chalcogen of the upper face (the sheet changes)"], "method": "Plane-wave PAW DFT in VASP 6.6.1, with Gaussian smearing of 0.01 eV, and a correction of the energy for the cell's dipole. Structures, and every value that names no other method, are from r²SCAN+rVV10 on Γ alone, at its own lattice constant. Structures, paths and vibrations are on quicker settings (450 eV, coarser grids and softer datasets), and the values under energies are single points at 500 eV. At each minimum and top the next lower total moment was tried too. So was the next higher, if the free guest and the empty sheet have that much, if moments were opposed, or if the gap for turning a spin was under 1.2 eV. Where a low-lying state had two or more unpaired electrons on separate atoms, one start with those opposed was tried as well. The values of HSE06+D3(BJ), rev-vdW-DF2, RPBE+D3(0) are single points at those structures, from r²SCAN+rVV10's lowest spin state and any of another total within 0.4 eV, and not their own minima or saddles. D3 is added by the library dftd3, with no three-body term. Each value under energies includes the change that r²SCAN+rVV10 gave on a shifted 2×2 k-mesh. The periodic cell is neutral, with one guest, and the sheet free-standing, with no substrate or field. Spin is collinear, with no spin–orbit coupling. Energies are static, with no zero-point or thermal terms, except where they say so.", "search": "The learned potential PET-MAD-S 1.6 proposed the structures: it dropped the atom on up to ten spots of each face (or of one, where they're alike) and put it at 16 random places in the sheet, all within 2.4 Å of the defect's middle, and relaxed 14 ways through, of which 3 had their minima relaxed in DFT. The minima and tops given here were then relaxed in r²SCAN+rVV10, with every atom free and the cell fixed, by our own optimiser. A hop's images were roughly relaxed across it, each with a spring to its proposed place, and its saddle was then converged with no spring. A saddle's order was tested only in the guest's own vibrations. The atom was also dropped into the widest channel in r²SCAN+rVV10 itself, and straight over the potential's best landing if that lay within the sheet and no other drop had reached it. The path is the lowest over all those hops, which may be joined through copies by symmetry. Hops that looked far lower than the highest weren't climbed. No path was tried on which the atom stays behind in place of one of the sheet's, or carries one away, so a lower route may exist.", "lab_check": "This kind missed its only measured barrier: r²SCAN+rVV10 gives 4.2 eV for H through flat graphene, four times the 1.0 eV that one lab infers for it (Sun et al., arXiv:1912.09220), perhaps of another process. H's binding to graphene is within 3% of a value inferred from its lifetime on graphite, and Si's bond in graphene's vacancy within 4% of its imaged length. Six of seven observed sites or moments are right. The exception is H on h-BN, which is seen on B in a thin film, and here rests unbonded. Nothing is checked for the chalcogenides, or for a barrier at a defect.", "known_errors": "The search can miss a lower path or minimum. Two random cases that were searched again, harder and from another seed, gave the same within 1 meV, which is too few to say how often. The cell's size is still untested for atoms. The other functionals are at the main one's lattice constant, so part of their spread is strain. In graphene and h-BN, RPBE gains about 0.8 eV for each Å by which the sheet's bonds lengthen in all, which can be most of a low barrier, and rev-vdW-DF2 a third of that. ", "definitions": "A minimum counts if the guest has pulled none of the sheet's atoms from its place and lies within 3.2 Å of the defect's axis, or else only where no other was found. A landing is the lowest such one that an atom dropped from that side relaxed into, which can lie within the sheet, or any lower one on the paths at over 2.1 Å from the middle on that side, if the way from there has the same top. A barrier is the path's top over that landing, so it leaves out the energy to get away again afterwards. The binding energy is the free atom's and the empty sheet's, less that of the deepest minimum that counts, which needn't lie on the path. A height is over the sheet's middle plane, as that lies about the atom.", "doubts": ["Some of these results are doubtful; see the notes after them."], "empty_sheet": {"cell": "Mo27S53O1", "lattice_constant_A": 3.176, "faces_are_alike": false, "widest_straight_channel_radius_to_the_nuclei_A": 1.78, "cell_moment_muB": 0, "gap_between_the_cells_levels_at_Γ_eV": {"r²SCAN+rVV10": 1.69, "HSE06+D3(BJ)": 2.12}, "about": "It was relaxed from the lowest form that an earlier search, in our DFT code, had found from starts near the plain cut. One whose atoms have hopped to other sites could be lower.", "largest_move_as_the_opening_relaxed_A": 0.17}, "free_atom_moment_muB": {"r²SCAN+rVV10": 2.0, "HSE06+D3(BJ)": 2.0, "rev-vdW-DF2": 2.0, "RPBE+D3(0)": 2.0}, "outcome": "A trap lies on the path, out of which the atom has to climb about 3.0 eV in r²SCAN+rVV10, more than the barrier from above. In r²SCAN+rVV10 the top lies 1.4 eV under the free atom, so the barrier and any rate are only those of moving between two bound sites, and not of getting free.", "energies": {"barrier_from_above_eV": {"r²SCAN+rVV10": 0.76, "HSE06+D3(BJ)": 0.39, "rev-vdW-DF2": 0.79, "RPBE+D3(0)": 1.01}, "barrier_from_below_eV": {"r²SCAN+rVV10": 1.17, "HSE06+D3(BJ)": 1.13, "rev-vdW-DF2": 0.87, "RPBE+D3(0)": 1.13}, "binding_energy_eV": {"r²SCAN+rVV10": 2.57, "HSE06+D3(BJ)": 2.85, "rev-vdW-DF2": 2.55, "RPBE+D3(0)": 2.43}, "top_over_the_free_atom_eV": {"r²SCAN+rVV10": -1.4, "HSE06+D3(BJ)": -1.72, "rev-vdW-DF2": -1.68, "RPBE+D3(0)": -1.3}}, "the_guest's_vibrations_per_cm": {"about": "Harmonic, and negative where imaginary. The sheet is held still, so the top's lowest, which is taken as the one along the path, can be real. Those under about 100, or 200 for H, are within the noise.", "at_the_landing_from_above": [283, 506, 717], "at_the_top": [375, 644, 849]}, "what_zero_point_energy_would_add_to_the_barrier_eV": 0.0, "landing_from_above": {"height_A": 2.21, "nearest_neighbours_A": {"S": [1.73, 1.74], "Mo": [2.22]}, "moment_in_the_guest's_paw_sphere_muB": 0.0, "guest_bader_charge_e": -0.5, "largest_move_of_a_sheet_atom_A": 0.23, "cell_moment_muB": 0, "gap_between_the_cells_levels_at_Γ_eV": {"r²SCAN+rVV10": 0.71, "HSE06+D3(BJ)": 1.1}}, "landing_from_below": {"height_A": -1.32, "nearest_neighbours_A": {"S": [1.8, 1.8, 1.82], "Mo": [2.06]}, "moment_in_the_guest's_paw_sphere_muB": 0.03, "guest_bader_charge_e": -0.53, "largest_move_of_a_sheet_atom_A": 0.83, "sheet_bonds_opened": ["Mo–S from 2.41 to 2.96 Å", "Mo–S from 2.40 to 3.04 Å", "Mo–S from 2.40 to 3.04 Å"], "cell_moment_muB": {"r²SCAN+rVV10": 2.0, "HSE06+D3(BJ)": 2.0, "rev-vdW-DF2": 2.0, "RPBE+D3(0)": 2.0}, "gap_between_the_cells_levels_at_Γ_eV": {"r²SCAN+rVV10": 1.01, "HSE06+D3(BJ)": 1.61}}, "top_of_the_path": {"height_A": 0.12, "nearest_neighbours_A": {"S": [1.75, 1.81], "Mo": [2.08, 2.18]}, "moment_in_the_guest's_paw_sphere_muB": 0.0, "guest_bader_charge_e": -0.68, "largest_move_of_a_sheet_atom_A": 1.0, "sheet_bonds_opened": ["Mo–S from 2.41 to 3.45 Å", "Mo–S from 2.40 to 3.02 Å"], "cell_moment_muB": 0, "gap_between_the_cells_levels_at_Γ_eV": {"r²SCAN+rVV10": 0.91, "HSE06+D3(BJ)": 1.38}, "energy_of_deforming_the_sheet_alone_eV": 5.58}, "lower_minimum_with_an_atom_of_the_sheet_out_of_its_place": {"under_the_deepest_that_counts_on_the_quicker_settings_eV": 2.59, "height_A": 1.35, "from_the_axis_A": 0.0, "nearest_neighbours_A": {"O": [1.2], "Mo": [2.27, 2.28, 2.28]}, "sheet_bonds_opened": ["Mo–O from 2.07 to 3.14 Å", "Mo–O from 2.07 to 3.14 Å", "Mo–O from 2.07 to 3.15 Å"]}, "path": {"about": "From above to below, in r²SCAN+rVV10 on the quicker settings and the coarser mesh. Energies count from the landing from above, and the images' include the smearing's entropy. Images are only roughly relaxed, on springs, and can lie a few per cent over a saddle. Of two humps in a hop that mirror each other only one was climbed.", "steps": [{"minimum_eV": 0.0, "height_A": 2.21, "nearest_neighbours_A": {"S": [1.73, 1.74], "Mo": [2.22]}}, {"hop": "climbed", "images_height_A": [2.21, 1.92, 0.88, 1.18, 0.89, 1.11, 1.14, 1.22], "images_eV": [0.0, 0.11, -0.04, 0.0, -0.04, -0.99, -2.01, -2.21], "images_cell_moment_muB": [0.0, 0.0, 0.0, 2.0, 0.0, 0.0, 0.0, 2.0], "its_top_is_a_crossing_of_the_states_of_muB": [0, 2]}, {"minimum_eV": -2.21, "height_A": 1.22, "nearest_neighbours_A": {"S": [1.62], "Mo": [2.18, 2.21, 2.22]}}, {"hop": "climbed", "top_eV": 0.77, "images_height_A": [1.22, 0.97, 0.59, 0.3, 0.12, -0.01, -0.08, -0.31, -0.69, -1.01, -1.25], "images_eV": [-2.21, -1.57, -0.07, 0.52, 0.77, 0.59, 0.61, 0.45, -0.42, -1.6, -2.19], "images_cell_moment_muB": [2.0, 2.0, 0.0, 0.0, 0.0, 0.0, 0.0, 0.0, 0.0, 2.0, 2.0]}, {"minimum_eV": -2.19, "height_A": -1.25, "nearest_neighbours_A": {"S": [1.62], "Mo": [2.19, 2.19, 2.21]}}, {"hop": "it gave no reliable top, but its images lie well under the highest hop's", "highest_image_eV": 0.07}, {"minimum_eV": -0.29, "height_A": -0.98, "nearest_neighbours_A": {"S": [1.71, 1.75], "Mo": [2.06, 2.48]}}, {"hop": "it gave no reliable top, but its images lie well under the highest hop's", "highest_image_eV": 0.16}, {"minimum_eV": -0.39, "height_A": -1.32, "nearest_neighbours_A": {"S": [1.8, 1.8, 1.82], "Mo": [2.06]}}], "crosses_this_far_from_the_axis_A": 2.3}, "structures": {"about": "Cartesian positions in Å, from r²SCAN+rVV10, of the guest and then of 24 of the sheet's atoms about its way.", "cell": [[14.29, 8.25, 0.0], [-14.29, 8.25, 0.0], [0.0, 0.0, 17.0]], "empty": ["Mo 3.16 -1.82 -0.02", "Mo 1.52 0.88 -0.07", "S 3.10 0.01 1.53", "S 3.17 0.01 -1.58", "Mo -1.52 0.88 -0.07", "O 0.00 0.00 1.02", "S 0.00 0.00 -1.73", "S -1.56 2.68 1.53", "S -1.60 2.74 -1.58", "S 1.56 2.68 1.53", "S 1.60 2.74 -1.58", "Mo -1.58 -4.57 0.00", "S 0.00 -5.49 1.57", "S 0.00 -5.51 -1.55", "Mo -3.16 -1.82 -0.02", "S -1.55 -2.69 1.53", "S -1.58 -2.75 -1.58", "Mo 1.58 -4.57 0.00", "Mo 0.00 -1.76 -0.07", "S 1.55 -2.69 1.53", "S 1.58 -2.75 -1.58", "S -4.74 -2.73 1.56", "S -3.10 0.01 1.53", "S -3.17 0.01 -1.58"], "landing_from_above": ["C 0.00 -2.10 2.23", "Mo 3.13 -1.80 0.01", "Mo 1.54 0.92 -0.10", "S 3.09 0.04 1.55", "S 3.17 0.00 -1.58", "Mo -1.54 0.92 -0.10", "O 0.00 0.11 0.96", "S 0.00 -0.03 -1.73", "S -1.56 2.72 1.50", "S -1.61 2.76 -1.62", "S 1.56 2.72 1.50", "S 1.61 2.76 -1.62", "Mo -1.55 -4.63 0.02", "S 0.00 -5.56 1.58", "S 0.00 -5.52 -1.56", "Mo -3.13 -1.80 0.01", "S -1.49 -2.82 1.72", "S -1.54 -2.74 -1.51", "Mo 1.55 -4.63 0.02", "Mo 0.00 -1.76 0.03", "S 1.49 -2.82 1.71", "S 1.54 -2.74 -1.51", "S -4.72 -2.73 1.58", "S -3.09 0.04 1.55", "S -3.17 0.00 -1.58"], "landing_from_below": ["C 0.00 -1.85 -1.30", "Mo 3.15 -1.82 0.03", "Mo 1.55 0.92 -0.03", "S 3.13 0.03 1.55", "S 3.16 0.00 -1.55", "Mo -1.55 0.92 -0.03", "O 0.00 0.24 1.20", "S 0.00 -0.09 -1.75", "S -1.57 2.74 1.53", "S -1.59 2.72 -1.60", "S 1.57 2.74 1.53", "S 1.59 2.72 -1.60", "Mo -1.57 -4.60 0.04", "S 0.00 -5.54 1.58", "S 0.00 -5.51 -1.53", "Mo -3.16 -1.82 0.04", "S -1.73 -2.84 1.75", "S -1.53 -2.74 -1.64", "Mo 1.57 -4.60 0.04", "Mo 0.00 -1.67 0.75", "S 1.73 -2.84 1.75", "S 1.53 -2.74 -1.64", "S -4.77 -2.74 1.57", "S -3.13 0.03 1.55", "S -3.16 0.00 -1.54"], "top_of_the_path": ["C -1.09 -1.95 0.10", "Mo 3.31 -2.01 -0.05", "Mo 1.50 1.18 -0.16", "S 3.01 -0.02 1.41", "S 3.08 -0.07 -1.58", "Mo -1.53 0.97 -0.09", "O 0.07 0.26 0.95", "S -0.04 0.33 -1.91", "S -1.55 2.73 1.53", "S -1.64 2.82 -1.58", "S 1.56 2.82 1.54", "S 1.60 2.97 -1.69", "Mo -1.63 -4.72 0.03", "S 0.01 -5.52 1.58", "S -0.02 -5.56 -1.55", "Mo -3.27 -1.88 0.03", "S -1.62 -2.82 1.53", "S -1.56 -2.79 -1.42", "Mo 1.59 -4.65 -0.02", "Mo 0.81 -1.26 -0.36", "S 1.58 -2.72 1.45", "S 1.74 -2.93 -1.74", "S -4.82 -2.78 1.61", "S -3.07 0.01 1.55", "S -3.17 0.00 -1.55"]}, "notes_on_the_results": {"doubts": ["Another proposed path gave no reliable top, and could be lower."]}, "run_times": ["r²SCAN+rVV10 relaxations of the perfect sheet's unit in VASP, at eight lattice constants (3 atoms): 1,317 s on 8 vCPUs (AMD EPYC).", "r²SCAN+rVV10 relaxation in VASP, with any trials of other spin states, 23 runs (81 to 82 atoms): 361 to 11,556 s each on 32 vCPUs (AMD EPYC, Intel Xeon).", "a search for resting places and paths, by the learned potential PET-MAD-S 1.6 (82 atoms): 1,421 s on 8 vCPUs (AMD EPYC).", "r²SCAN+rVV10 relaxation of one image across its path, in VASP, 98 runs (82 atoms): 1,188 to 12,892 s each on 16 vCPUs (AMD EPYC, Intel Xeon).", "r²SCAN+rVV10 search for the lowest crossing of two spin states, in VASP, 14 runs (82 atoms): 3,571 to 18,132 s each on 32 vCPUs (AMD EPYC, Intel Xeon).", "r²SCAN+rVV10 search for a saddle in VASP, with the guest's vibrations and any trials of other spin states there, 4 runs (82 atoms): 3,571 to 10,892 s each on 32 vCPUs (AMD EPYC, Intel Xeon).", "r²SCAN+rVV10 search for a saddle in VASP, which didn't settle, 10 runs (82 atoms): 2,473 to 21,881 s each on 32 vCPUs (AMD EPYC, Intel Xeon).", "single points in VASP, with any trials of other spin states, by r²SCAN+rVV10, rev-vdW-DF2, RPBE+D3(0), 4 runs (81 to 82 atoms): 2,728 to 24,286 s each on 16 vCPUs (AMD EPYC, Intel Xeon).", "single points in VASP, with any trials of other spin states, by r²SCAN+rVV10, HSE06+D3(BJ), 4 runs (81 to 82 atoms): 3,277 to 8,388 s each on 32 vCPUs (AMD EPYC).", "single points in VASP, with any trials of other spin states, by r²SCAN+rVV10 (81 atoms): 7,344 s on 16 vCPUs (AMD EPYC).", "the guest's vibrations by finite differences, in r²SCAN+rVV10, in VASP (82 atoms): 1,780 s on 16 vCPUs (AMD EPYC).", "single points in VASP, with any trials of other spin states, by r²SCAN+rVV10, rev-vdW-DF2, RPBE+D3(0) (1 atoms): 665 s on 8 vCPUs (Intel Xeon).", "single points in VASP, with any trials of other spin states, by r²SCAN+rVV10, HSE06+D3(BJ) (1 atoms): 413 s on 8 vCPUs (AMD EPYC).", "single points in VASP, with any trials of other spin states, by r²SCAN+rVV10 (1 atoms): 150 s on 8 vCPUs (AMD EPYC)."]}